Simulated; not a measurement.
{"step": "TiCpCl3* + H* → TiCpCl2* + HCl*", "abbreviations": {"Cp": "cyclopentadienyl, C5H5"}, "face": "C54-TiSi₂(111)", "about": "Part of a network of reactions for the thermal atomic layer deposition of TiSi2 on itself. The slab was cut from the crystal at rev-vdW-DF2's lattice (a = 4.805, b = 8.267, c = 8.541 Å), and is 6.9 Å thick, with its lowest 42% of atoms held and Si outermost. In rev-vdW-DF2 it had the lowest surface energy of 26 endings of 9 low-index faces that aren't polar, each in its smallest cell, at chemical potentials midway between those of the film's equilibria with its two neighbouring solids. In rev-vdW-DF2's tests of this slab with Cl, CO and an adatom, a finer k-mesh than the energies' moved an energy of adsorption by up to 0.01 eV (1.1%), a wider cell (where the site was the same) by 0.006 eV (0.5%), and more held layers by 0.04 eV (3.5%), where the percentages are of those energies' mean size. The film is taken to be this form of the crystal, though it may grow in another, or be amorphous.", "method": "Plane-wave PAW DFT in our DFT code. rev-vdW-DF2 made the structures and vibrations, from starts that learned potentials proposed, and r²SCAN+rVV10, optB88-vdW and RPBE are single points on those structures. optB88-vdW is close kin to rev-vdW-DF2, so their agreement shows little, and RPBE has no dispersion, so it binds large fragments too weakly. A star marks what is adsorbed. Each fragment is alone in its cell on a clean face, where a film that grows is crowded and rough. Energies are electronic, with no zero-point energy unless they say so. The slab is Ti24Si48, with its lowest 30 atoms held, in a cell of 1.36 nm² by 25 Å, with a dipole correction. Its k-mesh is 2×2 shifted for structures and 3×3 for energies, which are extrapolated from a Gaussian smearing of 0.2 eV. Each energy had a search for lower electronic states. rev-vdW-DF2's also tested for a magnet, and the other methods have spin only where it found one. Wavenumbers are with the slab held still, so by the reduced mass the stretch of a bond to one of its atoms is too low, by up to about half where that atom is much the lighter. Reactants and products are each at their lowest found, and apart, from runs that aren't among those timed here. For a metal complex that any cycle doses, a whole silane, H2, O2, O3 and N2O, that is only among the forms in which it lands from the gas. Atoms count as bonded within 1.22 times the sum of their covalent radii plus 0.1 Å, and hollows of different stacking aren't told apart.", "search": "The learned potential PET-MAD began 36 scans and 80 guesses with the bonds half made, and refined the lowest. Another learned potential climbed from 32 copies of the lowest tops. DFT tried 2 of the lowest paths, and a lower one may exist. Moves between sites and conformers are taken to be faster than the step. One calculator jumped between all these structures, which is the likely cause of any warning on its trajectory's energy.", "known_errors": ["Against 15 barriers of small molecules on Ru, Rh, Ir and NiAl, derived from measurements (three are those of functionals that match molecular beams, one of them RPBE), the mean absolute error was 0.41 eV (46% of the mean size) in rev-vdW-DF2, 0.50 (55%) in r²SCAN+rVV10, 0.35 (39%) in optB88-vdW and 0.16 (18%) in RPBE. On average rev-vdW-DF2 put the 7 from the gas 0.56 eV (77%) too low, the 5 splittings on the surface 0.29 eV (31%) too low and the 3 recombinations 0.28 eV (22%) too high. In rev-vdW-DF2, 29 differences between them of over 0.2 eV (0.87 on average) were 58% off, and 86% had the right sign. So rev-vdW-DF2 missed our pass mark (0.2 eV and 25%, with differences under 50% off and 85% right in sign). RPBE met it. Trends between faces are barely tested. No measured case had a halogen, a precursor or a large ligand, or was on Mo or a silicide.", "In all 26 whole reactions that were checked against tabulated enthalpies (of metal halides, carbonyls and RuO₄), all four methods put the way from the gaseous precursor to the film too far uphill, by a mean 1.6 to 1.9 eV a molecule (47% to 57% of the mean size). Their spread doesn't show this error, and how it's shared among the steps is unknown.", "A random 162 steps were searched again on PET-MAD alone, about three times as hard and from another seed. In rev-vdW-DF2 its top was over 0.1 eV lower (about 14% of a typical barrier) in 24, and that much higher in 11. Only 10 of the lower ones were converged saddles that lead to the products, and those were at most 0.5 eV lower.", "As a test of the program alone, VASP made r²SCAN+rVV10 single points on the same structures for 1099 steps of smaller fragments without spin. Its barriers differed from our DFT code's by a mean 0.004 eV (0.6% of their mean size), and by at most 0.03."], "outcome": "On the lowest proposed path DFT couldn't converge this step's saddle, so the barrier is only an estimate, which may be too high or too low. The top is no stationary point: DFT relaxed it with its reacting coordinates held where PET-MAD's path was highest, and with springs on any other bond within the adsorbate that was about to part. Its distances from the slab were held too, as a first relaxation slid away from that point or was otherwise unsound. ", "reaction_energy_eV": {"rev-vdW-DF2": 0.76, "r²SCAN+rVV10": 0.85, "optB88-vdW": 0.85, "RPBE": 1.03, "range": "0.27 eV, 31% of their mean size (0.09 eV without RPBE)", "signs": "agree"}, "in_rev-vdW-DF2": {"apart": {"TiCpCl3*": "no bond to the slab", "H*": "H to 1 Si and 1 Ti", "TiCpCl2*": "Ti to 2 Si and 1 Ti; Cl to 1 Ti", "HCl*": "no bond to the slab"}, "at_the_top": {"bonds_to_the_slab_Å": {"Ti1–Si(s)": [2.61, 2.73], "Cl13–Ti(s)": [2.63], "Cl14–Si(s)": [2.44], "Cl14–Ti(s)": [2.74], "H15–Si(s)": [1.63], "H15–Ti(s)": [1.94]}, "own_bonds_Å": {"Ti1–C2": 2.34, "Ti1–C4": 2.38, "C2–C4": 1.42, "Ti1–C6": 2.41, "C4–C6": 1.42, "Ti1–C8": 2.38, "C6–C8": 1.42, "Ti1–C10": 2.35, "C2–C10": 1.42, "C8–C10": 1.42, "Ti1–Cl12": 2.25, "Ti1–Cl13": 2.42}, "bader_charge_e": -0.97, "bader_charges_e": {"Ti1": 1.57, "C2": -0.13, "C4": -0.14, "C6": -0.15, "C8": -0.14, "C10": -0.12, "Cl12": -0.59, "Cl13": -0.65, "Cl14": -0.55}, "work_function_eV": {"clean": 4.68, "with_it": 4.37}, "d_band_centre_of_the_bonded_atoms_when_clean_eV": 1.13, "largest_move_of_a_slab_atom_Å": 0.16, "wavenumbers_cm-1": "139i 42 50 59 73 74 90 96 125 128 152 161 211 240 271 316 347 374 404 590 592 800 805 809 826 828 829 898 903 1004 1008 1048 1057 1124 1246 1323 1357 1361 1420 1428 3088 3128 3133 3149 3161", "structure_Å": "Ti1 0.00 0.00 1.88; C2 -0.89 -1.02 3.78; H3 -1.79 -0.59 4.22; C4 -0.85 -2.03 2.78; H5 -1.71 -2.50 2.31; C6 0.51 -2.28 2.48; H7 0.88 -3.03 1.78; C8 1.31 -1.42 3.27; H9 2.39 -1.35 3.24; C10 0.44 -0.65 4.09; H11 0.75 0.11 4.80; Cl12 1.05 1.93 2.38; Cl13 -2.25 0.88 1.76; Cl14 4.41 0.49 1.51; H15 2.90 0.32 0.71; Si(s) -0.60 -0.40 -0.76; Si(s) 1.71 -0.52 -0.02; Ti(s) -2.53 1.19 -0.85; Ti(s) 3.41 1.18 -0.95; Si(s) 5.31 -0.39 -0.58"}}, "notes": ["TiCpCl3* is taken as it lands from the gas, with no full bond from its Ti to the slab. A form with one may be much lower, and may be the one in which it lands on another face."], "run_times": ["a search for a fragment's poses with the learned potential PET-MAD (86 atoms): 881 s on 16 vCPUs (AMD EPYC).", "a search for a step's saddles with the learned potential PET-MAD (87 atoms): 2,783 s on 16 vCPUs (Intel Xeon).", "rev-vdW-DF2 search for a saddle and its ends in our DFT code, with the learned potential PET-MAD choosing the steps (87 atoms): 3,482 s on 16 vCPUs (AMD EPYC).", "rev-vdW-DF2 relaxation of a slab in our DFT code (72 atoms): 25 s on 16 vCPUs (AMD EPYC).", "rev-vdW-DF2 single point on a slab in our DFT code, with a search for lower electronic states, 3 runs (72 to 87 atoms): 14 to 272 s each on 16 vCPUs (AMD EPYC).", "r²SCAN+rVV10 single point on a slab in our DFT code, with a search for lower electronic states, 2 runs (72 to 87 atoms): 85 to 203 s each on 16 vCPUs (AMD EPYC, Intel Xeon).", "optB88-vdW single point on a slab in our DFT code, with a search for lower electronic states, 2 runs (72 to 87 atoms): 27 to 45 s each on 16 vCPUs (AMD EPYC).", "RPBE single point on a slab in our DFT code, with a search for lower electronic states, 2 runs (72 to 87 atoms): 19 to 66 s each on 16 vCPUs (AMD EPYC, Intel Xeon).", "searches for saddles and their ends with a learned potential, and not DFT (87 atoms): 26 s on one shared H100.", "rev-vdW-DF2 relaxation of a held top in our DFT code, with the learned potential PET-MAD choosing the steps (87 atoms): 93 s on 16 vCPUs (AMD EPYC).", "rev-vdW-DF2 force constants of an adsorbate by finite differences in our DFT code, 3 runs (87 atoms): 366 to 944 s each on 16 vCPUs (AMD EPYC, Intel Xeon)."]}